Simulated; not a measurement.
{"material": "amorphous SiO₂/largely crystalline HfO₂ with an oxide layer of 50% La and 50% Sc", "family": "dipole layers between amorphous silica and largely crystalline hafnia", "design": {"dopant": "La", "codopant": "Sc", "share": 50}, "added_cations_1e14_per_cm2": {"La": 3.63, "Sc": 3.63}, "method": "Learned potentials made this structure. NEP89 quenched the two films, and PET-MAD relaxed them, and then, with every mass set to 25 u, melted the middle of the stack at 5000 K, held it at 3200 K for 4.5 ps, cooled it to 1400 K in 9 ps and then to 100 K, and relaxed it. r²SCAN at 500 eV (PAW, Γ point, dipole correction) then relaxed it for up to 12 steps, towards 0.12 eV/Å. Atoms tagged 0 stayed where the potentials put them, and those tagged 2 moved as one body. The undoped stacks' and crystalline oxides' values were calculated beforehand in the DFT code, with the same PAW files. A threshold shift is the vacuum step of a blank, which is the same stack with a layer of HfO₂, less this stack's.", "check_against_measurements": "This method missed its check: for six elements, differences between mean shifts were 0.32 V off, where 0.25 was allowed and predicting no change gives 0.44. That supports a large change's direction, and not its size. The other quantities are unchecked. Measured with Sc alone, in other stacks: −0.05 V for a whole film of its oxide, with fixed charge taken out (Adachi et al., ECS Transactions 11(4), 157, 2007).", "limits": "There is no silicon channel, gate metal or fixed charge, and the layer was put at the interface by hand. The potentials have no explicit long-range electrostatics. PET-MAD's energies favour large dipoles more than r²SCAN's do, so it probably exaggerates differences between layers. The slab's free faces can set its gap. The melt's height is fixed by an assumed volume for each oxide, which the added thickness mostly repeats.", "note": "This is one small glass. Its step scatters from glass to glass by 0.6 to 1.2 V, depending on the layer, so only the mean of many is a prediction. A state's shares are as the DFT code divides it among the atoms, and another division would give other shares.", "zero_of_the_shifts": "The blank only adds HfO₂ to HfO₂, which should shift nothing, yet its vacuum step lies 0.26 ± 0.05 V from that of the stack with no layer, for an unknown cause. So the zero of these shifts is unsure by about that much, and those from the blank were mostly more negative than the measured ones.", "threshold_shift_of_all_cells_V": {"mean": -0.437, "standard_error": 0.065, "cells": 128, "mean_from_the_stack_with_no_layer": -0.172}, "r2SCAN": {"vacuum_step_hafnia_less_silica_eV": -0.309, "slab_gap_eV": 4.204, "highest_filled_state_shares": {"O": 0.95, "Si": 0.0, "Hf": 0.05, "La": 0.0, "Sc": 0.0}, "lowest_empty_state_shares": {"O": 0.41, "Si": 0.05, "Hf": 0.11, "La": 0.36, "Sc": 0.07}, "threshold_shift_V": -1.06, "largest_force_left_eV_per_angstrom": 0.077, "dopants": {"La": {"effective_coordination_number": 4.92, "oxygen_bond_angstrom": 2.417, "share_of_its_oxygens_on_Si": 0.56, "share_of_its_oxygens_on_Hf": 0.31}, "Sc": {"effective_coordination_number": 4.85, "oxygen_bond_angstrom": 2.071, "share_of_its_oxygens_on_Si": 0.37, "share_of_its_oxygens_on_Hf": 0.53}}, "Si_O_Si_bridges": 41, "oxygens_on_one_Si": 13, "O_O_bonds": 0}, "structure_from_the_learned_potentials": {"cell_angstrom": [10.5, 10.5, 29.0], "elements": "O O Si O O O O Si Si O O Si O O O Si O O Si Si Si O O Si O O O Si O O Si Si O O O O O Si Si O O O Si Si O O Si O O Si O O O O O O O O O Si O Si Si O O O O Si Si O O Si Hf O O O Hf Hf O O O Hf O Hf O Hf Hf O O Hf Hf O O O O Hf O O O O Hf Hf O Hf Hf O O O O O O O O O Hf Hf Hf Hf O O O O O Hf O O Hf O O O O Hf O O O Hf Hf O O O Hf O O O O O La Sc Sc O O Sc O Sc O O O La La O O La O O", "tags": "10001011101011000110110111110011001110110101000100010101111001010000100011221212111121222222212221121212211211221112122212211111111212221122122111111111111111111111", "positions_angstrom": [[0.707, 6.226, 11.96], [0.514, 7.755, 8.085], [7.578, 5.099, 6.123], [5.448, 2.96, 7.477], [7.891, 1.307, 10.456], [6.96, 9.418, 5.906], [9.724, 8.452, 11.442], [6.101, 7.472, 15.586], [2.581, 0.575, 9.472], [1.35, 4.02, 5.539], [10.263, 0.672, 14.207], [0.034, 3.964, 6.523], [1.26, 1.469, 9.43], [7.427, 10.354, 12.935], [3.249, 5.728, 5.769], [6.077, 6.374, 8.377], [7.47, 6.648, 5.549], [9.844, 6.287, 9.819], [10.239, 1.402, 10.011], [3.808, 7.034, 6.533], [2.171, 6.788, 12.434], [7.138, 3.813, 10.126], [5.039, 7.69, 5.704], [8.177, 2.834, 10.881], [2.126, 3.46, 11.207], [10.328, 0.794, 11.504], [8.318, 3.055, 12.466], [5.834, 4.596, 10.663], [6.71, 7.757, 7.81], [0.316, 5.029, 7.715], [6.526, 0.604, 9.885], [3.216, 9.569, 12.195], [4.504, 6.445, 7.907], [2.979, 3.756, 7.61], [0.794, 7.701, 18.637], [2.951, 0.191, 11.014], [6.472, 9.027, 15.46], [4.164, 3.02, 8.434], [9.826, 6.871, 11.344], [7.599, 2.187, 15.94], [4.05, 3.232, 5.286], [1.958, 5.741, 9.477], [5.555, 2.891, 5.871], [7.92, 7.244, 13.344], [9.461, 0.794, 8.717], [3.743, 1.508, 8.843], [9.966, 0.881, 7.188], [5.441, 1.532, 10.626], [0.534, 10.145, 6.875], [2.902, 4.169, 6.019], [2.411, 9.718, 8.614], [5.996, 6.066, 9.976], [6.595, 4.036, 5.359], [5.553, 4.232, 12.182], [0.008, 2.388, 6.911], [9.727, 2.972, 10.302], [6.494, 9.599, 10.521], [3.235, 5.724, 11.765], [4.81, 9.721, 12.509], [0.559, 6.25, 8.726], [9.084, 4.483, 5.958], [6.376, 9.43, 12.136], [1.488, 8.949, 7.529], [4.293, 4.09, 9.807], [8.576, 0.774, 6.378], [6.12, 1.372, 5.696], [6.996, 5.216, 7.658], [7.029, 0.372, 6.632], [2.714, 4.781, 10.553], [2.605, 8.134, 6.643], [6.599, 0.377, 8.256], [6.583, 7.89, 6.186], [1.789, 2.108, 18.459], [3.07, 9.129, 20.029], [6.62, 5.648, 23.706], [1.701, 0.4, 21.9], [4.474, 3.888, 19.552], [2.812, 9.147, 22.182], [8.876, 1.174, 17.835], [9.478, 3.898, 21.701], [9.577, 4.046, 14.966], [1.533, 0.538, 14.988], [8.876, 6.646, 17.707], [9.689, 3.876, 19.591], [4.178, 2.15, 23.67], [2.076, 9.209, 18.196], [0.226, 0.397, 23.287], [4.231, 0.401, 21.706], [9.426, 2.15, 23.661], [2.815, 2.15, 22.19], [8.062, 5.647, 22.178], [9.425, 5.653, 23.657], [6.621, 9.143, 23.706], [5.885, 3.904, 17.926], [1.369, 2.148, 23.714], [5.476, 0.394, 23.291], [4.228, 3.897, 21.706], [6.255, 6.82, 17.056], [5.607, 5.774, 19.623], [6.947, 3.895, 21.899], [1.784, 5.586, 18.43], [5.475, 7.395, 23.284], [2.136, 2.159, 13.916], [5.476, 3.896, 23.292], [8.064, 2.147, 22.183], [3.099, 5.68, 20.039], [3.122, 2.151, 20.074], [1.698, 3.898, 21.9], [8.257, 5.623, 20.029], [8.754, 9.128, 19.92], [9.476, 7.397, 21.694], [6.948, 0.396, 21.896], [8.424, 3.888, 17.921], [0.758, 0.041, 18.776], [7.055, 2.199, 18.194], [0.223, 3.898, 23.289], [4.496, 7.494, 19.606], [2.812, 5.65, 22.184], [1.368, 5.65, 23.708], [9.48, 0.402, 21.699], [7.224, 6.458, 14.642], [4.226, 7.395, 21.7], [6.621, 2.144, 23.71], [4.612, 0.38, 19.471], [0.331, 2.22, 19.881], [3.194, 0.504, 18.042], [9.54, 0.51, 19.586], [8.236, 2.199, 20.047], [5.627, 2.129, 19.726], [1.514, 6.076, 16.489], [0.315, 5.554, 19.837], [0.223, 7.397, 23.281], [4.65, 7.118, 15.023], [1.695, 7.398, 21.889], [4.178, 9.146, 23.656], [8.062, 9.146, 22.176], [7.11, 5.529, 18.268], [5.585, 9.118, 19.487], [6.946, 7.397, 21.889], [1.37, 9.144, 23.706], [9.579, 7.277, 19.521], [9.427, 9.148, 23.651], [4.176, 5.65, 23.661], [0.483, 3.848, 17.933], [1.994, 6.891, 14.004], [1.946, 9.235, 16.139], [0.288, 2.95, 12.864], [2.868, 7.403, 15.718], [6.362, 0.545, 15.581], [3.334, 7.421, 17.915], [9.093, 8.127, 14.03], [9.391, 9.936, 12.797], [2.637, 8.164, 11.695], [9.65, 2.674, 16.519], [2.535, 10.025, 13.544], [5.501, 1.892, 14.291], [1.007, 1.696, 16.566], [9.978, 6.314, 15.62], [4.148, 2.125, 12.48], [5.872, 0.723, 17.536], [8.651, 6.168, 12.317], [7.044, 3.711, 14.275], [3.0, 3.866, 18.176], [6.702, 7.889, 12.515]]}, "structure_after_r2SCAN": {"cell_angstrom": [10.5, 10.5, 29.0], "elements": "O O Si O O O O Si Si O O Si O O O Si O O Si Si Si O O Si O O O Si O O Si Si O O O O O Si Si O O O Si Si O O Si O O Si O O O O O O O O O Si O Si Si O O O O Si Si O O Si Hf O O O Hf Hf O O O Hf O Hf O Hf Hf O O Hf Hf O O O O Hf O O O O Hf Hf O Hf Hf O O O O O O O O O Hf Hf Hf Hf O O O O O Hf O O Hf O O O O Hf O O O Hf Hf O O O Hf O O O O O La Sc Sc O O Sc O Sc O O O La La O O La O O", "tags": "10001011101011000110110111110011001110110101000100010101111001010000100011221212111121222222212221121212211211221112122212211111111212221122122111111111111111111111", "positions_angstrom": [[0.821, 6.409, 11.911], [0.514, 7.755, 8.085], [7.578, 5.099, 6.123], [5.448, 2.96, 7.477], [7.929, 1.386, 10.446], [6.96, 9.418, 5.906], [9.78, 8.585, 11.359], [6.355, 7.661, 15.624], [2.582, 0.587, 9.45], [1.35, 4.02, 5.539], [10.372, 0.829, 14.178], [0.034, 3.964, 6.523], [1.272, 1.487, 9.353], [7.509, 10.501, 12.969], [3.249, 5.728, 5.769], [6.077, 6.374, 8.377], [7.47, 6.648, 5.549], [9.872, 6.302, 9.845], [10.267, 1.466, 9.955], [3.808, 7.034, 6.533], [2.333, 6.885, 12.312], [7.172, 3.878, 10.058], [5.039, 7.69, 5.704], [8.234, 2.926, 10.811], [2.155, 3.502, 11.082], [10.384, 0.908, 11.458], [8.413, 3.201, 12.379], [5.874, 4.641, 10.629], [6.71, 7.757, 7.81], [0.316, 5.029, 7.715], [6.573, 0.664, 9.875], [3.306, 9.619, 12.113], [4.504, 6.445, 7.907], [2.979, 3.756, 7.61], [1.231, 7.952, 18.45], [3.013, 0.256, 10.975], [6.661, 9.204, 15.367], [4.164, 3.02, 8.434], [9.908, 7.003, 11.324], [7.936, 2.401, 15.73], [4.05, 3.232, 5.286], [1.996, 5.8, 9.422], [5.555, 2.891, 5.871], [8.086, 7.421, 13.389], [9.461, 0.794, 8.717], [3.743, 1.508, 8.843], [9.966, 0.881, 7.188], [5.486, 1.634, 10.538], [0.534, 10.145, 6.875], [2.902, 4.169, 6.019], [2.411, 9.718, 8.614], [6.01, 6.122, 9.977], [6.595, 4.036, 5.359], [5.632, 4.31, 12.155], [0.008, 2.388, 6.911], [9.76, 3.04, 10.174], [6.551, 9.691, 10.575], [3.314, 5.728, 11.684], [4.875, 9.858, 12.547], [0.559, 6.25, 8.726], [9.084, 4.483, 5.958], [6.455, 9.55, 12.193], [1.488, 8.949, 7.529], [4.339, 4.129, 9.764], [8.576, 0.774, 6.378], [6.12, 1.372, 5.696], [6.996, 5.216, 7.658], [7.029, 0.372, 6.632], [2.766, 4.82, 10.466], [2.605, 8.134, 6.643], [6.599, 0.377, 8.256], [6.583, 7.89, 6.186], [2.248, 2.351, 18.232], [3.585, 9.366, 19.79], [7.132, 5.897, 23.459], [2.213, 0.649, 21.653], [4.929, 4.131, 19.32], [3.324, 9.396, 21.935], [9.291, 1.388, 17.59], [9.99, 4.147, 21.455], [9.966, 4.214, 14.734], [1.685, 0.625, 14.865], [9.257, 6.907, 17.472], [10.155, 4.113, 19.351], [4.69, 2.399, 23.424], [2.529, 9.448, 18.034], [0.738, 0.646, 23.04], [4.743, 0.65, 21.459], [9.938, 2.399, 23.415], [3.327, 2.399, 21.944], [8.574, 5.896, 21.931], [9.937, 5.902, 23.411], [7.134, 9.392, 23.46], [6.324, 4.164, 17.655], [1.881, 2.397, 23.467], [5.989, 0.643, 23.044], [4.74, 4.146, 21.46], [6.497, 7.199, 17.171], [6.102, 5.952, 19.489], [7.459, 4.144, 21.652], [2.239, 5.829, 18.238], [5.987, 7.644, 23.038], [2.314, 2.176, 13.736], [5.988, 4.145, 23.045], [8.576, 2.396, 21.937], [3.592, 5.929, 19.791], [3.595, 2.397, 19.828], [2.21, 4.147, 21.654], [8.735, 5.849, 19.786], [9.215, 9.375, 19.69], [9.988, 7.646, 21.448], [7.46, 0.645, 21.65], [8.866, 4.122, 17.667], [1.204, 0.28, 18.573], [7.482, 2.442, 17.969], [0.735, 4.147, 23.043], [5.027, 7.714, 19.316], [3.324, 5.898, 21.938], [1.88, 5.899, 23.461], [9.992, 0.65, 21.452], [7.509, 6.636, 14.742], [4.738, 7.644, 21.454], [7.133, 2.393, 23.464], [5.082, 0.614, 19.238], [0.796, 2.461, 19.646], [3.641, 0.737, 17.812], [9.988, 0.753, 19.348], [8.708, 2.456, 19.794], [6.092, 2.387, 19.497], [1.883, 6.299, 16.316], [0.77, 5.796, 19.609], [0.735, 7.646, 23.035], [4.98, 7.153, 14.994], [2.207, 7.647, 21.643], [4.69, 9.395, 23.41], [8.574, 9.396, 21.93], [7.556, 5.763, 18.089], [6.071, 9.366, 19.283], [7.458, 7.646, 21.642], [1.882, 9.394, 23.46], [10.023, 7.531, 19.285], [9.939, 9.397, 23.405], [4.688, 5.899, 23.415], [0.925, 4.076, 17.7], [2.235, 7.033, 13.88], [2.277, 9.434, 15.997], [0.397, 3.045, 12.764], [3.188, 7.62, 15.555], [6.72, 0.734, 15.393], [3.739, 7.654, 17.69], [9.282, 8.338, 13.977], [9.504, 10.078, 12.759], [2.887, 8.192, 11.512], [10.046, 2.872, 16.318], [2.463, 9.955, 13.399], [5.712, 2.08, 14.241], [1.383, 1.905, 16.377], [10.378, 6.467, 15.407], [4.288, 2.213, 12.462], [6.307, 0.939, 17.358], [8.778, 6.325, 12.361], [7.187, 3.921, 14.217], [3.449, 4.112, 17.942], [6.82, 8.021, 12.593]]}, "run_times": ["melt and quench of 2 cells with the learned potential PET-MAD, 64 runs (164 atoms): 2,180 to 5,998 s each on 4 vCPUs (AMD EPYC, Intel Xeon).", "r²SCAN relaxation, 128 runs (164 atoms): 141 to 934 s each on 16 vCPUs (AMD EPYC, Intel Xeon).", "HSE06 single point, 4 runs (164 atoms): 595 to 769 s each on 16 vCPUs (AMD EPYC, Intel Xeon)."]}